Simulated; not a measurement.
{"formula": "CrRh3As4", "space_group": "Pm", "property": "plasma frequency and Fermi velocity", "method": {"name": "r²SCAN", "program": "The DFT code and BoltzTraP2 26.3.1", "known_error": "In our tests on 28 metals, its plasma frequencies missed the measured ones by 13% in the median and were mostly too high, most of all in the magnets Fe and FeSn, at 1.7 and 2.6 times the measured."}, "notes": ["BoltzTraP2 interpolated the bands from 603 irreducible k-points. The sums over the Fermi surface are at 300 K, without spin–orbit coupling. The plasma frequency is Drude's, unscreened. All electrons are taken to have one mean free path λ, which isn't calculated. Correlations that make electrons heavier are left out.", "These are the figures of the magnetic order that is given, and can change much with that order.", "The remaining notes are on the crystal's structure and ground state.", "r²SCAN puts the magnetic metals Cr, Fe and Co too low in energy beside many of their compounds, so one that has been made can seem unstable, most of all where that element is among its competing phases.", "r²SCAN can give a metal moments that are too large, or that the real one lacks, and can choose the wrong order."], "values": {"plasma_frequency_eV": 1.93, "rms_fermi_velocity_1e5_m_per_s": 2.37, "resistivity_times_mean_free_path_1e-16_ohm_m2": 34.2, "lowest_plasma_frequency_eV": 1.11, "highest_plasma_frequency_eV": 2.62, "resistivity_times_mean_free_path_along_best_axis_1e-16_ohm_m2": 19.5, "resistivity_times_mean_free_path_along_worst_axis_1e-16_ohm_m2": 105}, "structure": {"cell": {"a": 5.601, "b": 3.649, "c": 6.12, "beta": 90.61}, "sites": [["Cr", "1a", 0, 0, 0], ["Rh", "1a", 0.4943, 0, 0.0902], ["Rh", "1b", 0.493, 0.5, 0.4961], ["Rh", "1b", 0.9949, 0.5, 0.6008], ["As", "1a", 0.1903, 0, 0.3783], ["As", "1a", 0.7011, 0, 0.7073], ["As", "1b", 0.3054, 0.5, 0.8771], ["As", "1b", 0.7986, 0.5, 0.21]], "relaxed_in": "r²SCAN", "starting_structure": "a calculated one from the Open Quantum Materials Database"}, "ground_state": {"method": "r²SCAN", "program": "dft", "energy_above_hull_meV_per_atom": 49, "magnetic_order": "antiferromagnetic"}, "notes_on_the_results": {"notes": ["The plasma frequency is 2.62 eV along b, 1.74 at 2° from c and 1.11 at 2° from the normal to the bc plane, with a root mean square of 1.93. On their own k-mesh, these sums have 0.40 states per eV and atom at the Fermi level.", "The resistivity times λ is 19.5 × 10⁻¹⁶ Ω m² along b, 37.3 along c and 105 normal to the bc plane, with a harmonic mean of 34.2."]}, "run_times": {"this_property": ["r²SCAN single point with band energies, 6 runs (16 atoms, 336 k-points, spin-polarised): from 59 s (bands at 88 k-points) to 2.4 min (bands at 320 k-points) on 16 vCPUs (AMD EPYC), summing to 11 min.", "BoltzTraP2, band interpolation and Boltzmann transport, 3 runs (16 atoms): from 3 s (16 bands, 88 irreducible k-points) to 6 s (14 bands, 603 irreducible k-points) on 4 vCPUs (AMD EPYC), summing to 13 s.", "Together these used 2.9 vCPU-hours."]}}